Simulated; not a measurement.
{"film": "amorphous In–Ga–Zn oxide (In:Ga:Zn = 3:2:1)", "defect": "an oxygen vacancy", "method": "Plane-wave PAW DFT in VASP 6.6.1, with the potentials In_d, Ga_d_GW, Zn, O and H, at 450 eV, in a periodic amorphous cell of about 72 metal atoms, made self-consistent at the one k-point (¼, ¼, ¼). Each run begins with a rough one in PBEsol, which in a charged cell gives a BRMIX warning, as it starts from neutral atoms. Every run is a single point at a structure that r²SCAN relaxed in our DFT code, in a cell that a learned potential had quenched. A defect's structure is a minimum from a search about one site. It needn't be the lowest there, nor its charge the stable one. The cell has one defect for about 100 O, and a uniform background cancels any charge. Its O are matched to the perfect film's by the least movement, which also names any vacant site, and a distance from the defect is from the nearest of that site and its H. r²SCAN and LAK are meta-GGAs, and HSE06 is a screened hybrid. A hyperfine coupling, as ESR or ENDOR sees it, is between the cell's one unpaired electron and a nucleus, with the atoms at rest, scalar relativity and no spin–orbit coupling. It has an isotropic (Fermi contact) part and a dipolar one, and its principal values include both. The core's polarisation is included for O, and left out for the metals. The nuclear g-factors are 5.586 for ¹H, −0.758 for ¹⁷O, 1.231 for ¹¹⁵In, 1.344 for ⁶⁹Ga and 0.350 for ⁶⁷Zn, from PySCF's table. An atom's spin is that within its own sphere, so the atoms' spins add up to less than one, and H's small sphere holds only about 37% of a neutral H atom's. The spread is the share of the atoms over which the spin lies, by the participation ratio of their spins' sizes. The pattern's standard deviation is that in field of all the ESR lines together, resolved splittings included, from the couplings of all the cell's In, Ga and H, taken as those isotopes, over all directions, at a g of 2 and in a much greater field. It isn't one line's width, and where one nucleus gives most of it, ESR may see separate lines. In, Ga and Zn count as bonded to O within 2.65, 2.35 and 2.5 Å, and to H within 2.45, 2.2 and 2.25, and H to O within 1.3.", "film's_making": "The film is modelled by 8 cubic, periodic and stoichiometric cells of 174 atoms, with no surface and no hydrogen of their own. A learned potential cooled each from a melt, at 10 K/ps from 1,900 to 700 K, at no pressure. r²SCAN relaxed the cells to zero pressure, though a cube keeps a shear stress of about 1 GPa, and aged them: it put a vacancy (neutral, and +2) or a proton at each O, or a hydride beside each metal atom, relaxed, undid that and relaxed again, and kept any form that was over 0.04 eV lower with no O–O or metal–metal bond. A wider search can still find lower ones. A sputtered or ALD film isn't made so, and its structure may differ.", "known_errors": "Such a form is almost never the stable one, and many sites have none. Of about 2,100, 99% lay over the mean of the two neighbouring charges in HSE06, and a neutral H atom by 1.7 to 3.2 eV. In eight small radicals in r²SCAN, each element's largest principal values were on average within 3% of those of PySCF with all electrons. In another, whose spin lies in a p orbital of O, r²SCAN's isotropic part there was 50% too large, and HSE06's 4%. At a Zn with spin in its d shell, the core's term that is left out can exceed the isotropic coupling. In six defects' cells in r²SCAN, four k-points moved the largest isotropic coupling by at most 3%, though in three the gap closed, so a larger cell, which wasn't tried, might not hold the electron so. LAK's and HSE06's values are at r²SCAN's structure, and would differ at their own. No second code has repeated a film.", "lab_check": "Against the largest principal values at ten nuclei, of interstitial Zn in ZnSe, H in CaF₂, muonium in MgO and the radicals ZnH, GaO and InO, HSE06's median miss was 5%, with eight within 30%, which passes our bars of 15% and three quarters. r²SCAN's was 5%, and LAK's 6%. But the only Ga and In among them, in GaO and InO, were 46 and 68% too small in HSE06, 30 and 44% in r²SCAN, and 10 and 12% in LAK. We found no measured coupling of a vacancy, or in a film.", "series": "Hyperfine couplings: oxygen vacancies in amorphous In–Ga–Zn oxide (In:Ga:Zn = 3:2:1)", "cell": {"name": "cell 7, site 78", "atoms_with_no_defect": "In36 Ga24 Zn12 O102", "side_Å": 13.07, "film's_density_g/cm³": 6.15}, "charge": "+1", "metals_about_the_vacant_site_in_the_perfect_film": "InGaZn", "atoms_within_4_Å_of_the_defect_or_described_below,_by_their_numbers_in_this_cell,_xyz_in_Å": "the vacant site: 0.00 0.00 0.00; Ga 58: 0.39 -0.87 1.64; Zn 67: 1.66 -0.27 -1.79; O 86: 0.57 -1.89 -1.64; In 18: -1.50 -1.53 -1.42; O 94: -2.15 0.59 -1.63; O 130: -1.97 -2.10 0.49; O 107: -2.54 0.93 1.40; O 111: 0.93 -2.60 1.30; O 158: 0.69 1.15 -2.76; In 1: -0.74 2.35 -1.86; O 104: 1.99 -0.33 2.44; O 82: -0.98 -0.91 2.92; O 139: 2.95 0.94 -1.16; Ga 59: 1.29 -3.14 -0.38; O 100: 0.55 3.41 -0.42; Ga 50: -1.55 1.96 2.47; O 165: 0.33 2.25 2.68; Zn 71: 2.33 2.67 -0.48; In 28: -2.93 -1.04 1.94; Zn 60: -3.63 0.97 -0.19; Zn 62: 2.24 1.58 2.63; In 9: -0.31 -1.51 4.78; In 29: -2.71 -4.10 0.38", "about_this_form": ["In r²SCAN this form's highest filled level lies over the conduction edge or within 0.6 eV of it, so in a larger cell the band may take its electrons."], "electrons": "one more than O²⁻, OH⁻, H⁻ and H₂ need", "spin's_spread": {"r²SCAN": 0.031, "LAK": 0.031, "HSE06": 0.026}, "atom_with_the_most_spin_in_its_sphere": {"r²SCAN": "Ga 58", "LAK": "Ga 58", "HSE06": "Ga 58"}, "nuclei,_which_are_any_H_and_the_atoms_with_the_most_spin_or_contact_density": [{"nucleus": "⁶⁹Ga of atom 58", "neighbours": "O at 1.84, 1.87 and 1.87 Å; nearest metal Ga at 3.17 Å", "from_the_defect_Å": 1.9, "in_the_perfect_film": "O at 1.82, 1.85, 1.87 and 1.87 Å; nearest metal Ga at 3.18 Å", "moved_from_there_Å": 0.08, "spin_in_s,_p_and_d": {"r²SCAN": "0.128 0.112 0.003", "LAK": "0.134 0.112 0.001", "HSE06": "0.134 0.115 0.006"}, "isotropic_coupling_MHz": {"r²SCAN": 2493, "LAK": 2649, "HSE06": 2580}, "principal_values_MHz": {"r²SCAN": [2423, 2424, 2631], "LAK": [2573, 2575, 2799], "HSE06": [2506, 2508, 2725]}}, {"nucleus": "¹⁷O of atom 104", "neighbours_(and_how_many_O_each_metal_has)": "Ga at 1.87 Å (3 O), Ga at 1.87 Å (4 O), Zn at 1.93 Å (4 O)", "from_the_defect_Å": 3.17, "in_the_perfect_film": "Ga at 1.86 Å (4 O), Ga at 1.87 Å (4 O), Zn at 1.93 Å (4 O)", "moved_from_there_Å": 0.08, "spin_in_s,_p_and_d": {"r²SCAN": "0.006 0.042 0.000", "LAK": "0.006 0.048 0.000", "HSE06": "0.007 0.041 0.000"}, "isotropic_coupling_MHz": {"r²SCAN": -56.6, "LAK": -59.0, "HSE06": -58.4}, "principal_values_MHz": {"r²SCAN": [-47.7, -48.0, -73.9], "LAK": [-49.9, -49.9, -77.1], "HSE06": [-49.4, -49.8, -75.8]}}, {"nucleus": "¹⁷O of atom 111", "neighbours_(and_how_many_O_each_metal_has)": "Ga at 1.80 Å (4 O), Ga at 1.84 Å (3 O), Zn at 1.97 Å (4 O)", "from_the_defect_Å": 3.05, "in_the_perfect_film": "Ga at 1.81 Å (4 O), Ga at 1.85 Å (4 O), Zn at 1.96 Å (4 O)", "moved_from_there_Å": 0.07, "spin_in_s,_p_and_d": {"r²SCAN": "0.005 0.038 0.000", "LAK": "0.005 0.041 0.000", "HSE06": "0.005 0.038 0.000"}, "isotropic_coupling_MHz": {"r²SCAN": -41.9, "LAK": -43.3, "HSE06": -44.8}, "principal_values_MHz": {"r²SCAN": [-33.8, -34.1, -57.9], "LAK": [-35.1, -35.4, -59.4], "HSE06": [-36.3, -36.8, -61.2]}}, {"nucleus": "¹¹⁵In of atom 9", "neighbours": "O at 2.04, 2.06, 2.07 and 2.07 Å; nearest metal Ga at 3.27 Å", "from_the_defect_Å": 5.02, "in_the_perfect_film": "O at 2.04, 2.05, 2.07 and 2.08 Å; nearest metal Ga at 3.31 Å", "moved_from_there_Å": 0.04, "spin_in_s,_p_and_d": {"r²SCAN": "0.006 0.002 0.001", "LAK": "0.005 0.002 0.001", "HSE06": "0.006 0.003 0.001"}, "isotropic_coupling_MHz": {"r²SCAN": 186, "LAK": 155, "HSE06": 164}, "principal_values_MHz": {"r²SCAN": [183, 183, 193], "LAK": [151, 151, 162], "HSE06": [160, 160, 171]}}, {"nucleus": "¹¹⁵In of atom 18", "neighbours": "O at 2.04, 2.06, 2.11, 2.22 and 2.36 Å; nearest metal Ga at 3.17 Å", "from_the_defect_Å": 2.56, "in_the_perfect_film": "O at 2.06, 2.14, 2.14, 2.19 and 2.23 Å; nearest metal Zn at 2.99 Å", "moved_from_there_Å": 0.34, "spin_in_s,_p_and_d": {"r²SCAN": "0.004 0.000 0.000", "LAK": "0.003 -0.001 0.000", "HSE06": "0.004 0.001 0.000"}, "isotropic_coupling_MHz": {"r²SCAN": 114, "LAK": 78, "HSE06": 111}, "principal_values_MHz": {"r²SCAN": [112, 112, 118], "LAK": [76, 77, 81], "HSE06": [109, 109, 116]}}, {"nucleus": "¹¹⁵In of atom 29", "neighbours": "O at 2.10, 2.11, 2.13, 2.19, 2.25 and 2.29 Å; nearest metal Ga at 3.07 Å", "from_the_defect_Å": 4.93, "in_the_perfect_film": "O at 2.10, 2.12, 2.15, 2.17, 2.19 and 2.26 Å; nearest metal Ga at 3.04 Å", "moved_from_there_Å": 0.06, "spin_in_s,_p_and_d": {"r²SCAN": "0.003 0.001 0.000", "LAK": "0.002 0.001 0.000", "HSE06": "0.002 0.001 0.000"}, "isotropic_coupling_MHz": {"r²SCAN": 75.8, "LAK": 64.8, "HSE06": 67.6}, "principal_values_MHz": {"r²SCAN": [74.0, 74.3, 78.9], "LAK": [62.9, 63.1, 68.2], "HSE06": [65.9, 66.1, 70.8]}}], "ESR_pattern's_standard_deviation_mT": {"whole": {"r²SCAN": 103.5, "LAK": 108.1, "HSE06": 106.0}, "without_the_nucleus_that_adds_most": {"r²SCAN": 28.2, "LAK": 21.8, "HSE06": 24.4}}, "run_times": ["r²SCAN single point with spin, and hyperfine couplings, in VASP (173 atoms): 1,517 s on 16 vCPUs (Intel Xeon).", "LAK single point with spin, and hyperfine couplings, in VASP (173 atoms): 2,483 s on 16 vCPUs (Intel Xeon).", "HSE06 single point with spin, and hyperfine couplings, in VASP (173 atoms): 3,360 s on 32 vCPUs (AMD EPYC)."]}